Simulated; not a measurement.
{"formula": "Ti2CrPd", "space_group": "P4/mmm", "property": "orbital make-up of the electronic states", "method": {"name": "r²SCAN, with Löwdin's projections of the states", "program": "our DFT code", "known_error": "In our tests on 61 crystals, our DFT code and VASP agreed within 0.05 eV on a centre and 1 point on a share nine times in ten, but another choice of orbitals often changes a share by 10 to 60% of itself, and typically moves a centre by 0.1 eV, or by 0.3 for an early metal's d and 0.7 for a metal's p."}, "notes": ["Our DFT code projects the states on free atoms' orbitals, made orthogonal by Löwdin's method, and our own script averages over energy, so counts and shares are approximate.", "A shell's centre is the mean energy of the middle 80% of its filled states, over all its element's atoms, and its marks are the means around their 10% and 90% points. Its count includes its share of the bonds, so a formally empty shell has one too.", "Energies are from the Fermi level, and states are counted down to −12 eV, or −17 for Ti 3d and Cr 3d. A shell may have gaps between its marks, so its centre is a mean and needn't be a level. Weight in a distant band can pull a mark far out, and the centre too.", "Densities of states are of both spins, and are converged to about 5%, except beside narrow peaks and in dips. Those at the Fermi level are averaged over about 0.1 eV, so beside a steep edge they take in its tail.", "The rest of the states lies in shells that aren't named, such as most elements' outer s, or in no orbital, as between the atoms. Most metals' empty p shells aren't projected on, so their neighbours' counts and shares take in part of that weight.", "The remaining notes are on the crystal's structure and ground state.", "r²SCAN puts the magnetic metals Cr, Fe and Co too low in energy beside many of their compounds, so one that has been made can seem unstable, most of all where that element is among its competing phases.", "r²SCAN can give a metal moments that are too large, or that the real one lacks, and can choose the wrong order."], "values": {"filled_shells": {"Ti 3d": {"electrons_per_atom": 2.8, "centre_eV": -1.89, "lower_mark_eV": -4.3, "upper_mark_eV": -0.5}, "Cr 3d": {"electrons_per_atom": 5.3, "centre_eV": -1.57, "lower_mark_eV": -3.0, "upper_mark_eV": -0.6}, "Pd 4d": {"electrons_per_atom": 9.2, "centre_eV": -4.16, "lower_mark_eV": -5.1, "upper_mark_eV": -2.6}}, "states_at_the_fermi_level_per_eV_per_atom": 0.63, "mean_states_per_eV_per_atom_in_ranges_from_the_fermi_level": {"−1.5 to 0 eV": 1.05, "−0.3 to 0 eV": 0.59, "0 to 0.3 eV": 0.81, "0 to 1.5 eV": 1.02}, "shares_at_the_fermi_level_percent": {"Ti 3d": 49, "Cr 3d": 25, "Pd 4d": 8, "the rest": 18}, "states_at_the_fermi_level_per_eV_per_atom_of_its_element": {"Ti 3d": 0.62, "Cr 3d": 0.62, "Pd 4d": 0.21}}, "structure": {"cell": {"a": 3.077, "c": 6.211}, "sites": [["Ti", "2g", 0, 0, 0.2321], ["Cr", "1c", 0.5, 0.5, 0], ["Pd", "1d", 0.5, 0.5, 0.5]], "relaxed_in": "r²SCAN", "starting_structure": "a calculated one from the Open Quantum Materials Database"}, "ground_state": {"method": "r²SCAN", "program": "our DFT code", "energy_above_hull_meV_per_atom": 31, "magnetic_order": "ferromagnetic"}, "notes_on_the_results": {"notes": ["Within 1.5 eV of the Fermi level the density of states, per eV and atom and averaged over about 0.1 eV, is highest (1.65) at −1.10 eV. It stays above half of that from −2.12 to −0.58 eV, which reaches beyond those 1.5 eV. Within 1.5 eV of the Fermi level it is lowest (0.57) at −0.20 eV."]}, "run_times": {"this_property": ["Our DFT code, r²SCAN single point with density of states (4 atoms, 864 k-points, 4,851-point k-mesh for the density of states, spin-polarised): 62 s on 4 vCPUs (AMD EPYC)."]}}